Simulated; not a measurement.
{"material": "amorphous SiO₂/largely crystalline HfO₂ with an oxide layer of 50% Ba and 50% Dy", "family": "dipole layers between amorphous silica and largely crystalline hafnia", "design": {"dopant": "Dy", "codopant": "Ba", "share": 50}, "added_cations_1e14_per_cm2": {"Ba": 3.63, "Dy": 3.63}, "method": "Learned potentials made this structure. NEP89 quenched the two films, and PET-MAD relaxed them, and then, with every mass set to 25 u, melted the middle of the stack at 5000 K, held it at 3200 K for 4.5 ps, cooled it to 1400 K in 9 ps and then to 100 K, and relaxed it. r²SCAN in our DFT code at 500 eV (PAW, Γ point, dipole correction) then relaxed it for up to 12 steps, towards 0.12 eV/Å. Atoms tagged 0 stayed where the potentials put them, and those tagged 2 moved as one body. The undoped stacks' and crystalline oxides' values were calculated beforehand in our DFT code, with the same PAW files. A threshold shift is the vacuum step of a blank, which is the same stack with a layer of HfO₂, less this stack's. The learned potential is poor for open 4f shells, so it melted Y in place of Dy, and only the DFT relaxation tells the two apart. There Dy is trivalent, with its 4f electrons held in the core, so their levels are left out of the gap.", "check_against_measurements": "This method missed its check: for six elements, differences between mean shifts were 0.32 V off, where 0.25 was allowed and predicting no change gives 0.44. That supports a large change's direction, and not its size. The other quantities are unchecked. No measured shift was compared for Ba. Measured with Dy alone, in other stacks: about −0.25 V from a 1 nm cap, of which an unknown share reached the interface (Van Elshocht et al., Journal of Vacuum Science and Technology B 27, 209, 2009).", "limits": "There is no silicon channel, gate metal or fixed charge, and the layer was put at the interface by hand. The potentials have no explicit long-range electrostatics. PET-MAD's energies favour large dipoles more than r²SCAN's do, so it probably exaggerates differences between layers. The slab's free faces can set its gap. The melt's height is fixed by an assumed volume for each oxide, which the added thickness mostly repeats.", "note": "This is one small glass. Its step scatters from glass to glass by 0.6 to 1.2 V, depending on the layer, so only the mean of many is a prediction. A state's shares are as our DFT code divides it among the atoms, and another division would give other shares.", "caution": "Some of these results are doubtful; see the notes after them.", "zero_of_the_shifts": "The blank only adds HfO₂ to HfO₂, which should shift nothing, yet its vacuum step lies 0.26 ± 0.05 V from that of the stack with no layer, for an unknown cause. So the zero of these shifts is unsure by about that much, and those from the blank were mostly more negative than the measured ones.", "threshold_shift_of_all_cells_V": {"mean": -0.98, "standard_error": 0.08, "cells": 128, "mean_from_the_stack_with_no_layer": -0.715}, "r2SCAN": {"vacuum_step_hafnia_less_silica_eV": -0.501, "slab_gap_eV": 3.986, "highest_filled_state_shares": {"O": 0.95, "Si": 0.0, "Hf": 0.03, "Ba": 0.0, "Dy": 0.01}, "lowest_empty_state_shares": {"O": 0.63, "Si": 0.31, "Hf": 0.01, "Ba": 0.05, "Dy": 0.0}, "threshold_shift_V": -0.247, "largest_force_left_eV_per_angstrom": 0.469, "dopants": {"Ba": {"effective_coordination_number": 4.74, "oxygen_bond_angstrom": 2.699, "share_of_its_oxygens_on_Si": 0.68, "share_of_its_oxygens_on_Hf": 0.32}, "Dy": {"effective_coordination_number": 5.7, "oxygen_bond_angstrom": 2.289, "share_of_its_oxygens_on_Si": 0.32, "share_of_its_oxygens_on_Hf": 0.68}}, "Si_O_Si_bridges": 42, "oxygens_on_one_Si": 12, "O_O_bonds": 0}, "structure_from_the_learned_potentials": {"cell_angstrom": [10.5, 10.5, 29.0], "elements": "O Si Si O Si Si O O O O O O O O Si Si O Si O O Si O Si O O O O O O O O O Si Si Si Si O Si O O O O O O O O O Si Si Si O O Si O Si Si Si O O Si O Si O O O O O O O O Si O O O O Hf O Hf Hf O O Hf O O Hf O O O O O O O O O Hf O O O O Hf Hf O Hf Hf Hf O O Hf O Hf O O Hf Hf Hf O Hf O Hf Hf O Hf O O O O O O O O O O O O Hf O O Hf O O Hf Hf O O O Ba O Dy O O Dy O O Dy O O Ba Ba O O Dy Ba", "tags": "001111010100100111101010100001111000001110011111100001000101111000001001212112212111211222221112121212211222212222211212111111122121111222211212111111111111111111", "positions_angstrom": [[3.792, 8.636, 7.544], [7.759, 6.128, 5.811], [8.922, 0.956, 9.081], [8.31, 0.071, 15.241], [10.369, 8.841, 8.73], [1.907, 0.261, 13.249], [2.529, 9.743, 5.614], [4.202, 4.947, 9.738], [0.84, 8.974, 7.418], [9.802, 7.322, 8.833], [9.82, 1.981, 7.946], [0.315, 0.647, 5.926], [0.658, 9.158, 10.111], [5.934, 2.507, 5.52], [5.158, 8.145, 8.285], [6.987, 4.365, 16.008], [9.042, 4.504, 12.303], [3.172, 0.959, 9.011], [3.01, 1.379, 12.74], [5.305, 6.587, 7.903], [9.492, 0.639, 12.043], [7.894, 6.068, 7.422], [5.275, 4.077, 10.685], [7.062, 10.428, 5.474], [5.93, 2.936, 9.777], [6.581, 5.103, 5.362], [7.075, 1.338, 7.672], [5.059, 8.904, 5.237], [7.426, 7.683, 5.402], [5.285, 8.439, 9.814], [2.143, 9.431, 12.34], [6.218, 0.015, 13.597], [8.119, 5.368, 11.308], [0.003, 4.905, 5.949], [1.467, 10.311, 6.699], [2.9, 5.617, 5.744], [6.392, 8.9, 7.542], [5.436, 4.038, 5.828], [4.311, 3.462, 11.826], [2.612, 7.481, 10.664], [7.387, 0.924, 9.848], [0.161, 3.307, 5.796], [8.515, 2.015, 5.623], [6.491, 4.973, 11.224], [0.451, 0.858, 12.735], [9.729, 1.114, 10.519], [2.848, 2.171, 10.072], [7.771, 0.235, 13.725], [6.129, 1.576, 8.961], [7.073, 1.446, 6.054], [10.377, 5.223, 7.548], [4.625, 1.343, 8.252], [3.629, 8.592, 5.908], [8.804, 5.107, 9.769], [6.535, 8.962, 5.903], [9.963, 1.967, 6.326], [4.356, 5.309, 8.167], [1.62, 3.501, 11.995], [9.2, 5.596, 5.228], [2.907, 2.61, 11.672], [3.079, 10.133, 9.937], [2.185, 8.996, 10.737], [9.193, 9.944, 8.549], [1.372, 5.433, 5.276], [4.016, 4.548, 5.156], [2.956, 5.472, 7.369], [5.168, 4.098, 7.443], [2.117, 0.875, 7.773], [8.513, 1.609, 12.999], [3.246, 7.139, 5.336], [9.157, 5.873, 8.401], [6.514, 2.848, 15.758], [4.382, 7.592, 23.843], [6.403, 8.16, 17.809], [0.885, 10.407, 23.799], [6.13, 7.848, 19.751], [4.544, 9.142, 20.198], [0.884, 3.787, 22.309], [4.385, 9.038, 22.321], [0.462, 4.82, 14.644], [6.136, 5.202, 21.827], [2.648, 2.688, 19.063], [7.487, 6.398, 19.886], [7.764, 9.288, 20.216], [4.383, 3.786, 22.311], [10.417, 1.973, 15.379], [8.667, 1.372, 19.546], [6.136, 10.452, 21.837], [0.883, 5.152, 23.784], [7.882, 10.406, 23.798], [7.886, 5.153, 23.784], [2.634, 5.201, 21.828], [7.874, 3.839, 20.285], [2.331, 4.72, 18.249], [2.68, 9.917, 19.461], [7.881, 2.348, 23.839], [6.306, 5.192, 17.356], [7.881, 7.593, 23.842], [6.195, 2.83, 18.618], [6.133, 6.448, 23.414], [8.071, 9.244, 16.968], [4.382, 2.346, 23.842], [0.884, 9.04, 22.324], [9.549, 6.645, 19.751], [1.037, 1.049, 16.768], [2.634, 2.672, 22.026], [9.634, 7.926, 22.032], [7.884, 9.04, 22.322], [9.632, 10.452, 21.842], [6.132, 4.6, 19.466], [6.133, 7.925, 22.031], [2.633, 10.453, 21.839], [9.633, 6.447, 23.414], [9.632, 1.205, 23.423], [2.633, 6.448, 23.414], [2.002, 0.121, 14.84], [9.661, 10.107, 19.54], [0.884, 2.349, 23.838], [9.672, 3.166, 19.595], [6.133, 1.201, 23.42], [2.343, 9.893, 17.353], [2.753, 5.9, 19.759], [0.938, 6.517, 20.213], [3.931, 1.09, 19.308], [9.667, 5.05, 18.664], [10.318, 2.686, 17.77], [1.302, 1.01, 19.092], [9.633, 2.673, 22.028], [4.388, 10.404, 23.795], [2.563, 2.31, 17.055], [4.385, 5.152, 23.784], [4.835, 6.335, 19.556], [0.857, 9.246, 20.227], [1.04, 3.486, 20.246], [2.397, 7.953, 16.824], [9.634, 5.201, 21.826], [6.132, 2.673, 22.027], [7.882, 3.788, 22.309], [2.634, 7.927, 22.031], [4.168, 3.906, 20.13], [5.93, 6.932, 16.241], [2.634, 1.203, 23.421], [7.482, 7.981, 15.506], [0.884, 7.593, 23.843], [9.265, 8.246, 18.471], [4.695, 1.086, 15.697], [4.091, 7.497, 15.854], [8.466, 1.929, 16.644], [8.69, 9.798, 12.584], [8.148, 6.891, 11.762], [10.396, 3.205, 13.504], [2.763, 7.75, 18.722], [0.813, 6.96, 16.415], [6.263, 0.974, 19.594], [6.542, 5.499, 14.918], [6.924, 0.248, 17.544], [1.409, 5.442, 10.27], [5.994, 8.28, 12.025], [9.763, 10.492, 17.45], [8.594, 4.238, 16.173], [0.437, 4.711, 16.772], [9.378, 6.713, 14.108]]}, "structure_after_r2SCAN": {"cell_angstrom": [10.5, 10.5, 29.0], "elements": "O Si Si O Si Si O O O O O O O O Si Si O Si O O Si O Si O O O O O O O O O Si Si Si Si O Si O O O O O O O O O Si Si Si O O Si O Si Si Si O O Si O Si O O O O O O O O Si O O O O Hf O Hf Hf O O Hf O O Hf O O O O O O O O O Hf O O O O Hf Hf O Hf Hf Hf O O Hf O Hf O O Hf Hf Hf O Hf O Hf Hf O Hf O O O O O O O O O O O O Hf O O Hf O O Hf Hf O O O Ba O Dy O O Dy O O Dy O O Ba Ba O O Dy Ba", "tags": "001111010100100111101010100001111000001110011111100001000101111000001001212112212111211222221112121212211222212222211212111111122121111222211212111111111111111111", "positions_angstrom": [[3.792, 8.636, 7.544], [7.759, 6.128, 5.811], [8.912, 0.96, 9.04], [8.438, 0.964, 15.066], [10.342, 8.85, 8.707], [2.039, 0.149, 13.01], [2.529, 9.743, 5.614], [4.23, 4.937, 9.735], [0.84, 8.974, 7.418], [9.799, 7.328, 8.799], [9.82, 1.981, 7.946], [0.315, 0.647, 5.926], [0.634, 9.224, 10.062], [5.934, 2.507, 5.52], [5.158, 8.145, 8.285], [7.256, 5.267, 15.538], [9.127, 4.933, 12.286], [3.186, 0.967, 8.979], [3.13, 1.314, 12.595], [5.305, 6.587, 7.903], [9.638, 0.891, 11.947], [7.894, 6.068, 7.422], [5.36, 4.116, 10.667], [7.062, 10.428, 5.474], [6.008, 2.989, 9.72], [6.581, 5.103, 5.362], [7.075, 1.338, 7.672], [5.059, 8.904, 5.237], [7.426, 7.683, 5.402], [5.264, 8.455, 9.814], [2.264, 9.309, 12.12], [6.302, 0.703, 13.467], [8.118, 5.599, 11.244], [0.003, 4.905, 5.949], [1.467, 10.311, 6.699], [2.9, 5.617, 5.744], [6.392, 8.9, 7.542], [5.436, 4.038, 5.828], [4.439, 3.419, 11.799], [2.543, 7.425, 10.257], [7.38, 0.903, 9.845], [0.161, 3.307, 5.796], [8.515, 2.015, 5.623], [6.554, 5.031, 11.208], [0.609, 0.825, 12.587], [9.801, 1.223, 10.386], [2.893, 2.194, 10.016], [7.859, 0.87, 13.57], [6.133, 1.59, 8.961], [7.073, 1.446, 6.054], [10.377, 5.223, 7.548], [4.625, 1.343, 8.252], [3.629, 8.592, 5.908], [8.81, 5.114, 9.755], [6.535, 8.962, 5.903], [9.963, 1.967, 6.326], [4.356, 5.309, 8.167], [1.774, 3.55, 11.92], [9.2, 5.596, 5.228], [3.021, 2.607, 11.61], [3.114, 10.121, 9.839], [2.204, 8.936, 10.523], [9.158, 9.943, 8.507], [1.372, 5.433, 5.276], [4.016, 4.548, 5.156], [2.956, 5.472, 7.369], [5.168, 4.098, 7.443], [2.117, 0.875, 7.773], [8.759, 2.056, 12.734], [3.246, 7.139, 5.336], [9.157, 5.873, 8.401], [6.746, 3.758, 15.331], [4.738, 8.658, 23.44], [6.664, 9.083, 17.421], [1.24, 11.472, 23.395], [6.426, 8.83, 19.375], [4.885, 10.18, 19.798], [1.24, 4.852, 21.905], [4.74, 10.104, 21.918], [0.872, 5.441, 14.283], [6.492, 6.267, 21.424], [3.042, 3.769, 18.749], [7.789, 7.382, 19.435], [8.056, 10.299, 19.82], [4.739, 4.851, 21.907], [10.706, 2.533, 15.11], [8.991, 2.367, 19.182], [6.492, 11.517, 21.434], [1.239, 6.217, 23.38], [8.237, 11.471, 23.394], [8.242, 6.218, 23.38], [2.99, 6.266, 21.424], [8.257, 4.903, 19.891], [2.754, 5.785, 17.939], [3.022, 10.926, 19.032], [8.237, 3.414, 23.436], [6.614, 6.12, 16.909], [8.237, 8.658, 23.439], [6.788, 3.804, 18.135], [6.488, 7.514, 23.01], [8.338, 10.13, 16.682], [4.737, 3.412, 23.438], [1.24, 10.105, 21.92], [9.86, 7.556, 19.346], [1.239, 2.082, 16.705], [2.99, 3.737, 21.623], [9.99, 8.991, 21.628], [8.239, 10.105, 21.919], [9.988, 11.517, 21.438], [6.516, 5.574, 19.012], [6.488, 8.99, 21.627], [2.989, 11.518, 21.436], [9.989, 7.512, 23.01], [9.988, 2.27, 23.019], [2.989, 7.513, 23.01], [2.135, -0.205, 14.547], [9.934, 11.066, 19.232], [1.239, 3.414, 23.435], [10.008, 4.151, 19.232], [6.489, 2.266, 23.017], [2.64, 11.035, 16.971], [3.044, 7.133, 19.315], [1.242, 7.635, 19.844], [4.309, 2.11, 18.783], [10.056, 6.014, 18.218], [10.522, 3.666, 17.378], [1.652, 2.118, 18.831], [9.988, 3.738, 21.625], [4.743, 11.47, 23.392], [2.747, 3.447, 16.738], [4.74, 6.217, 23.38], [5.155, 7.327, 19.168], [1.207, 10.306, 19.827], [1.374, 4.552, 19.846], [2.639, 9.061, 16.186], [9.99, 6.266, 21.423], [6.487, 3.738, 21.624], [8.238, 4.853, 21.906], [2.99, 8.992, 21.628], [4.67, 4.789, 19.732], [6.223, 7.862, 15.852], [2.989, 2.268, 23.018], [7.848, 8.839, 15.2], [1.239, 8.658, 23.439], [9.582, 9.171, 18.135], [4.961, 2.003, 15.586], [4.415, 8.511, 15.444], [8.59, 2.844, 16.467], [8.668, 10.198, 12.562], [8.115, 7.163, 11.475], [10.6, 3.741, 13.371], [3.079, 8.896, 18.227], [1.224, 7.788, 16.02], [6.569, 1.966, 19.259], [6.789, 6.428, 14.465], [7.16, 1.153, 17.292], [1.387, 5.344, 10.105], [6.243, 8.795, 11.955], [9.998, 11.444, 17.206], [8.865, 5.129, 15.663], [0.977, 5.609, 16.412], [9.572, 7.236, 13.805]]}, "notes_on_the_results": {"known_limit": "Where our DFT code holds a lanthanide's 4f shell in the core, it uses pslibrary's PAW files with an added f projector. That projector was set by agreement with VASP, so a repeat in VASP isn't wholly independent. "}, "run_times": ["melt and quench of 2 cells with the learned potential PET-MAD, 64 runs (162 atoms): 2,044 to 5,319 s each on 4 vCPUs (AMD EPYC, Intel Xeon).", "r²SCAN relaxation in our DFT code, 128 runs (162 atoms): 120 to 1,355 s each on 16 vCPUs (AMD EPYC, Intel Xeon).", "HSE06 single point in our DFT code, 4 runs (162 atoms): 487 to 841 s each on 16 vCPUs (AMD EPYC)."]}